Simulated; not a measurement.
{"formula": "BaPtZnSn2", "space_group": "P4/nmm", "property": "optical response and colour of a metal", "method": {"name": "r²SCAN", "program": "dft", "known_error": "In our tests on 21 metals, its reflectance near 633 nm missed the measured one by 4 percentage points in the median, but by 19 to 28 in copper, TiN and AuAl₂, and in an earlier test by 38 in VN."}, "notes": ["The spectrum is that of independent particles, without local fields or spin–orbit coupling. The free electrons' damping isn't calculated, but taken as 0.1 eV. The transitions between bands are smeared by 0.1 eV, and their lifetimes, which would smooth peaks and dips, are left out.", "A reflectance is a flat surface's at normal incidence, and the colour is that of its mirror reflection in daylight. They and ε are means over polarisations. The film is free-standing and has that mean ε, and the sunlight is AM1.5G. The sphere is far smaller than the wavelength, and a value for a range is a mean over photon energy.", "The lowest plasmon is taken as the first energy at which ε₁ rises through zero with an ε₂ under 2, or under 5 if that zero is sharp. The strongest peak of energy loss can lie far higher. Over 8 eV ε₁ often grazes zero, so the plasmon can be many eV wide, and another zero could have counted. Its energy hasn't been tested against measurement."], "values": {"unscreened_plasma_energy_of_free_electrons_eV": 4.69, "least_unscreened_plasma_energy_over_polarisations_eV": 3.4, "polarisation_of_plasmon_and_onset": "across c", "lowest_plasmon_eV": 11.73, "interband_onset_eV": null, "reflectance_percent": {"450 nm": 45, "550 nm": 47, "633 nm": 54, "650 nm": 53}, "permittivity_at_633_nm": {"ε1": -3.1, "ε2": 16}, "interband_ε2": {"0.5 eV": 44, "0.75 eV": 29, "1 eV": 29, "1.25 eV": 18, "1.5 eV": 16, "2 eV": 15, "3 eV": 12, "5 eV": 6.9}, "plasmonic_quality_−ε1/ε2_at_633_nm": 0.2, "colour_CIELAB": {"L*": 75, "a*": 3, "b*": 3, "C*": 4}, "sunlight_absorbed_by_an_opaque_piece_percent": 43, "daylight_through_a_10_nm_film_percent": 33, "width_of_hyperbolic_range_eV": 0.0, "absorption_of_a_small_sphere_in_water_um2_per_um3": {"400 to 700 nm": 19, "700 to 1350 nm": 7.3}, "mean_interband_ε2_from_800_to_2500_nm": 26}, "structure": {"origin_choice": 2, "cell": {"a": 4.729, "c": 11.114}, "sites": [["Ba", "2c", 0.25, 0.25, 0.2479], ["Pt", "2c", 0.25, 0.25, 0.6196], ["Zn", "2a", 0.75, 0.25, 0], ["Sn", "2b", 0.75, 0.25, 0.5], ["Sn", "2c", 0.25, 0.25, 0.8629]], "relaxed_in": "r²SCAN", "starting_structure": "a guess, made by putting other elements into another crystal's structure, and relaxing or resizing it with learned potentials"}, "ground_state": {"method": "r²SCAN", "program": "dft", "energy_above_hull_meV_per_atom": 0, "magnetic_order": "none"}, "notes_on_the_results": {"notes": ["The free electrons' plasma energy is 4.69 eV (5.2 across c and 3.4 along c). The plasmon is given for light polarised across c, where the crystal conducts best. That polarisation's ε₁ first rises through zero at 2.87 eV, but with an ε₂ of 11 that is too damped to count as a plasmon. The lowest zero that is sharp, or has little loss, is the plasmon at 11.73 eV.", "For light polarised across c, the ε₂ of the transitions between bands is already over 1 at 0.3 eV, the lowest energy that is looked at, so no onset is given. A clear window, in which it stays under 1 just above the plasmon, is looked for only where the plasmon lies under 5 eV.", "At 633 nm, depending on the polarisation, it reflects 56% across c and 49% along c, a contrast of 7 points.", "The absorption of a small sphere of it in water has no strong, clear peak between 0.5 and 5 eV, but rises to 74 μm² per μm³ by 5 eV. The sphere's plasmon needs ε₁ near −3.5 and a small ε₂.", "From 2.13 eV to 2.86 eV, ε₁ is negative for one polarisation and positive for another, and that is the widest of several such stretches. But to count as hyperbolic it has to be larger in size than ε₂ in both, and no such range is 0.05 eV wide. Within that stretch it comes nearest at 2.56 eV, where ε is −2.3 + 12i across c and 3.0 + 13i along c."]}, "run_times": {"this_property": ["r²SCAN single point with independent-particle optics (10 atoms, 256 k-points, 89 empty bands, k·p interpolation between the k-points): 23 min on 4 vCPUs (AMD EPYC)."]}}